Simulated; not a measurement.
{"material": "amorphous Zr₄₀La₃₁Hf₂₉ oxynitride with 6% N", "family": "amorphous high-κ oxides", "design": {"base": "Zr", "second": "Hf", "second_percent": 29, "third": "La", "third_percent": 31, "fourth": null, "fourth_percent": 0, "nitrogen": 6}, "nominal_atomic_percent": {"Hf": 10.39, "La": 11.11, "N": 3.85, "O": 60.32, "Zr": 14.33}, "method": "One cell of this glass, which learned potentials quenched from the melt and DFT then relaxed. One cell's values scatter about the glass's. Springs kept the hot anions from pairing. So fast a quench leaves more disorder than a real glass has, and the composition may really crystallise or unmix. VASP then calculated the cells in r²SCAN+rVV10 at one k-point, without spin. A cell counts as relaxed if no force is over 0.15 eV/Å. A learned potential proposes how the ions follow a strain or a field, and directions in which it slides are pinned. That can leave one cell's modulus a fifth too high. The moduli are Voigt's averages, an upper bound. Neighbours are counted within 1.32 times the cation's usual distance to its three nearest anions, and their means are over the cations. The mean bond length averages each kind of bond's median. The formation energy is from the elements' crystals and molecules, whose runs had their own cutoff and k-meshes, with no correction. The electrons' responses are plain r²SCAN's. The spectrum is of independent electrons on a finer mesh, with the empty bands raised by HSE06's shift. Tauc's line is fitted where α is 30,000 to 200,000 per cm, and no gap is given where it ends well below the cells' lowest transitions. The index is at 633 nm, from ε∞ in a finite field, with that spectrum's dispersion.", "check_against_measurements": {"summary": "Against measurements on dense films and bulk glasses of oxides and oxynitrides, this method's mean error, and its root-mean-square error in a change, were: density 1% low and 5% (45 cases); Young's modulus 18% low and 21% (29 cases); index 1% high and 3% (34 cases); dielectric constant κ 3% low and 37% (76 cases); Tauc gap 13% low and 23% (31 cases, and 1 with no value). Over amorphous materials of all sorts, they were 1% high and 2% for 50 bond lengths, and 1% high and 13% for 53 coordination numbers. No formation energy or thermal conductivity was compared.", "properties": {"density": {"bar": "met", "least_change_taken_as_resolved": "12%"}, "Young's modulus": {"bar": "missed, with an error in a change of 21% (23% among films), against a bar of 11% and 64% for predicting no change", "least_change_taken_as_resolved": "26%"}, "refractive index": {"bar": "missed, with an error in a change of 4.1% among films, against a bar of 3.5% and 19% for predicting no change", "least_change_taken_as_resolved": "7%"}, "dielectric constant κ": {"bar": "missed, with an error in a change of 37% (45% among films), against a bar of 15% and 90% for predicting no change", "least_change_taken_as_resolved": "57%"}, "Tauc gap": {"bar": "missed, with an error in a change of 23%, against a bar of 9% and 39% for predicting no change", "least_change_taken_as_resolved": "26%"}, "mean bond length": {"bar": "missed, with an error in a change of 2.7% among films, against a bar of 2% and 22% for predicting no change", "least_change_taken_as_resolved": "4%"}, "mean coordination number": {"bar": "missed, with an error in a change of 13% (15% among films), against a bar of 10% and 69% for predicting no change", "least_change_taken_as_resolved": "17%"}}}, "known_limit": "In the comparison with measurements, five of nine films with much La or Zr had a calculated κ of 1.6 to 1.8 times the measured one, though two of LaLuO₃ had a third too little. So a rise in κ that comes from adding either may not be real.", "atoms_in_the_cell": {"Hf": 10, "La": 12, "N": 4, "O": 62, "Zr": 15}, "density_g_per_cm3": 6.527, "youngs_modulus_gpa": 107.44, "mean_coordination": 6.297, "mean_bond_length_angstrom": 2.242, "formation_energy_ev_per_atom": -3.576, "static_dielectric_constant": 21.042, "refractive_index": 2.114, "tauc_gap_ev": 4.311, "bulk_modulus_gpa": 89.471, "shear_modulus_gpa": 41.328, "electronic_dielectric_constant": 4.306, "hse06_gap_between_levels_at_gamma_ev": 4.314, "failures": [], "structure_from_the_learned_potential": {"cubic_cell_side_angstrom": 11.467, "positions_angstrom": {"Hf": [[3.623, 8.95, 8.794], [7.46, 0.183, 5.84], [2.192, 2.996, 4.454], [0.032, 4.219, 6.398], [4.989, 2.218, 0.043], [0.505, 7.225, 5.191], [10.029, 1.317, 4.201], [6.896, 7.791, 10.361], [6.394, 8.495, 6.595], [0.731, 5.02, 0.312]], "La": [[0.709, 8.256, 9.802], [9.395, 9.322, 4.148], [2.114, 2.854, 8.766], [4.23, 9.724, 0.571], [9.322, 8.845, 8.021], [9.648, 7.26, 0.884], [3.197, 6.024, 2.718], [4.618, 0.806, 7.192], [4.061, 9.265, 4.314], [9.678, 1.388, 8.662], [3.456, 5.83, 6.629], [5.71, 3.511, 4.097]], "N": [[10.911, 5.601, 4.661], [8.236, 0.161, 3.929], [0.074, 2.88, 4.75], [10.274, 7.921, 6.03]], "O": [[9.505, 4.595, 6.79], [2.536, 9.41, 10.491], [3.845, 1.756, 4.556], [11.27, 6.212, 10.61], [4.638, 4.318, 11.452], [1.786, 1.39, 2.963], [3.228, 1.265, 0.684], [6.373, 1.916, 5.798], [7.693, 3.154, 8.548], [7.235, 0.384, 7.982], [9.724, 2.484, 10.533], [8.946, 9.701, 1.682], [7.607, 4.639, 4.955], [9.012, 1.672, 6.111], [5.824, 4.242, 7.034], [2.15, 3.612, 6.431], [2.284, 0.809, 7.607], [8.562, 4.822, 1.084], [4.752, 10.633, 8.931], [1.716, 3.325, 11.041], [11.344, 5.901, 1.884], [0.249, 0.549, 11.347], [8.101, 9.737, 6.196], [5.182, 2.324, 2.119], [8.853, 10.951, 10.132], [2.254, 10.578, 5.148], [11.136, 3.313, 1.151], [5.608, 10.495, 5.908], [1.654, 4.089, 2.783], [2.598, 7.27, 4.669], [1.082, 6.003, 6.761], [6.601, 9.518, 11.352], [2.457, 6.1, 0.373], [4.736, 7.886, 10.352], [6.916, 9.024, 8.675], [4.793, 2.255, 9.369], [8.845, 7.666, 10.117], [2.751, 10.4, 2.466], [9.407, 2.845, 2.999], [11.19, 11.291, 5.175], [8.511, 7.064, 3.622], [5.263, 10.987, 2.555], [3.837, 4.725, 8.792], [7.75, 7.095, 6.915], [3.671, 4.54, 4.48], [5.725, 7.499, 4.908], [2.629, 7.031, 9.065], [11.456, 2.949, 7.998], [4.55, 7.991, 2.319], [6.923, 3.091, 11.445], [8.525, 0.812, 1.105], [10.978, 9.127, 0.072], [6.246, 5.751, 10.101], [5.875, 0.448, 11.319], [6.981, 9.249, 3.259], [1.947, 9.306, 7.704], [10.897, 0.187, 2.559], [4.591, 7.956, 7.296], [0.283, 8.794, 3.683], [7.103, 7.073, 0.884], [5.715, 5.381, 2.49], [10.925, 10.674, 8.066]], "Zr": [[1.167, 1.858, 0.934], [6.547, 7.363, 3.014], [6.596, 5.034, 0.672], [3.814, 0.889, 2.694], [1.058, 10.901, 6.865], [7.811, 3.408, 6.565], [8.95, 2.801, 0.761], [7.325, 10.972, 2.163], [8.991, 6.213, 5.495], [10.984, 4.209, 3.145], [10.046, 10.883, 0.387], [0.998, 10.669, 3.504], [3.836, 6.036, 10.339], [6.77, 10.934, 9.763], [5.899, 3.952, 8.978]]}}, "structure_relaxed_by_dft": {"cubic_cell_side_angstrom": 11.429, "positions_angstrom": {"Hf": [[3.568, 8.946, 8.768], [7.435, 0.193, 5.74], [2.175, 3.022, 4.435], [0.041, 4.226, 6.408], [4.946, 2.196, 0.076], [0.506, 7.247, 5.231], [9.978, 1.322, 4.136], [6.856, 7.797, 10.365], [6.372, 8.504, 6.601], [0.76, 4.909, 0.37]], "La": [[0.69, 7.991, 9.638], [9.347, 9.287, 4.113], [2.099, 2.808, 8.771], [4.123, 9.723, 0.562], [9.261, 8.931, 8.058], [9.641, 7.223, 0.847], [3.161, 6.048, 2.723], [4.618, 0.845, 7.134], [4.056, 9.236, 4.316], [9.643, 1.413, 8.607], [3.429, 5.831, 6.646], [5.664, 3.557, 4.121]], "N": [[10.877, 5.625, 4.701], [8.231, 0.137, 3.848], [0.057, 2.9, 4.732], [10.256, 7.945, 6.098]], "O": [[9.465, 4.579, 6.792], [2.453, 9.274, 10.443], [3.842, 1.784, 4.609], [11.254, 6.023, 10.552], [4.647, 4.276, 11.39], [1.821, 1.409, 2.999], [3.24, 1.172, 0.717], [6.362, 1.926, 5.731], [7.686, 3.173, 8.541], [7.151, 0.408, 7.939], [9.753, 2.458, 10.52], [9.02, 9.64, 1.635], [7.566, 4.664, 4.98], [8.975, 1.656, 6.05], [5.774, 4.173, 7.027], [2.13, 3.631, 6.425], [2.286, 0.791, 7.575], [8.567, 4.813, 1.074], [4.696, 10.622, 8.975], [1.729, 3.223, 11.051], [11.31, 5.891, 1.88], [0.316, 0.472, 11.215], [8.061, 9.73, 6.166], [5.142, 2.338, 2.146], [8.812, 10.904, 10.036], [2.256, 10.57, 5.115], [11.107, 3.236, 1.209], [5.574, 10.473, 5.876], [1.63, 4.118, 2.765], [2.59, 7.28, 4.686], [1.061, 6.019, 6.813], [6.609, 9.526, 11.389], [2.463, 6.049, 0.363], [4.72, 7.892, 10.317], [6.865, 9.039, 8.678], [4.801, 2.195, 9.367], [8.792, 7.609, 10.055], [2.731, 10.362, 2.447], [9.315, 2.871, 2.998], [11.138, 11.259, 5.081], [8.484, 7.027, 3.659], [5.255, 10.931, 2.578], [3.815, 4.665, 8.796], [7.719, 7.106, 6.947], [3.635, 4.568, 4.473], [5.734, 7.516, 4.905], [2.688, 6.968, 8.972], [11.419, 2.94, 7.988], [4.533, 7.968, 2.307], [6.911, 3.064, 11.423], [8.544, 0.771, 1.055], [10.925, 9.04, 11.295], [6.212, 5.756, 10.075], [5.921, 0.454, 11.394], [7.007, 9.201, 3.155], [1.879, 9.245, 7.653], [10.969, 0.298, 2.429], [4.551, 7.98, 7.259], [0.272, 8.766, 3.665], [7.104, 7.052, 0.89], [5.693, 5.368, 2.469], [10.825, 10.772, 7.949]], "Zr": [[1.131, 1.741, 0.973], [6.538, 7.318, 3.012], [6.601, 5.013, 0.668], [3.838, 0.889, 2.75], [1.041, 10.87, 6.817], [7.771, 3.391, 6.553], [8.931, 2.77, 0.763], [7.28, 10.871, 1.989], [8.954, 6.214, 5.552], [10.896, 4.236, 3.168], [10.063, 10.811, 0.286], [0.989, 10.636, 3.475], [3.858, 6.01, 10.319], [6.707, 10.943, 9.727], [5.878, 3.917, 8.989]]}}, "run_times": ["melt and quench on the learned potential PET-MAD-S 1.6 (with VASP's single points, to correct its pressure), 6 runs (98 to 103 atoms): 7,478 to 10,965 s each on 4 vCPUs (AMD EPYC).", "r²SCAN+rVV10 relaxation in VASP, 6 runs (98 to 103 atoms): 790 to 3,066 s each on 16 vCPUs (AMD EPYC, Intel Xeon).", "r²SCAN response to a field in VASP, 4 runs (98 to 103 atoms): 4,301 to 6,452 s each on 16 vCPUs (AMD EPYC).", "r²SCAN+rVV10 force constants in VASP, 4 runs (98 to 103 atoms): 1,007 to 1,150 s each on 16 vCPUs (AMD EPYC, Intel Xeon).", "r²SCAN+rVV10 elastic constants in VASP, 6 runs (98 to 103 atoms): 1,747 to 3,511 s each on 16 vCPUs (AMD EPYC, Intel Xeon).", "HSE06 levels in VASP, 4 runs (98 to 103 atoms): 302 to 680 s each on 16 vCPUs (AMD EPYC, Intel Xeon).", "r²SCAN optical spectrum in VASP, 4 runs (98 to 103 atoms): 1,311 to 1,864 s each on 16 vCPUs (AMD EPYC)."]}